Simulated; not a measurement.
{"formula": "Sn5TeSe4", "space_group": "C2/m", "property": "optical response and colour of a metal", "method": {"name": "r²SCAN+rVV10", "program": "dft", "known_error": "In our tests on 21 metals, its reflectance near 633 nm missed the measured one by 4 percentage points in the median, but by 19 to 28 in copper, TiN and AuAl₂, and in an earlier test by 38 in VN."}, "notes": ["The spectrum is that of independent particles, without local fields or spin–orbit coupling. The free electrons' damping isn't calculated, but taken as 0.1 eV. The transitions between bands are smeared by 0.1 eV, and their lifetimes, which would smooth peaks and dips, are left out.", "A reflectance is a flat surface's at normal incidence, and the colour is that of its mirror reflection in daylight. They and ε are means over polarisations. The film is free-standing and has that mean ε, and the sunlight is AM1.5G. The sphere is far smaller than the wavelength, and a value for a range is a mean over photon energy.", "The remaining notes are on the crystal's structure and ground state.", "The ground state's two gaps alone don't show whether spin–orbit coupling has inverted the bands."], "caution": "Some of these results are doubtful; see the notes after them.", "values": {"unscreened_plasma_energy_of_free_electrons_eV": null, "polarisation_of_plasmon_and_onset": "none, as they are those of the mean ε", "lowest_plasmon_eV": null, "interband_onset_eV": null, "reflectance_percent": {"450 nm": 66, "550 nm": 67, "633 nm": 64, "650 nm": 64}, "permittivity_at_633_nm": {"ε1": 9.6, "ε2": 47}, "interband_ε2": {"0.5 eV": 16, "0.75 eV": 18, "1 eV": 24, "1.25 eV": 30, "1.5 eV": 38, "2 eV": 46, "3 eV": 18, "5 eV": 3.7}, "colour_CIELAB": {"L*": 85, "a*": -3, "b*": 0, "C*": 3}, "sunlight_absorbed_by_an_opaque_piece_percent": 38, "daylight_through_a_10_nm_film_percent": 9, "width_of_hyperbolic_range_eV": 0.0, "absorption_of_a_small_sphere_in_water_um2_per_um3": {"400 to 700 nm": 8.5, "700 to 1350 nm": 1.9}, "mean_interband_ε2_from_800_to_2500_nm": 25}, "structure": {"cell": {"a": 14.183, "b": 4.281, "c": 10.487, "beta": 119.41}, "sites": [["Sn", "2a", 0, 0, 0], ["Sn", "4i", 0.2036, 0, 0.8088], ["Sn", "4i", 0.3947, 0, 0.6088], ["Te", "2c", 0, 0, 0.5], ["Se", "4i", 0.2032, 0, 0.2926], ["Se", "4i", 0.4067, 0, 0.1067]], "relaxed_in": "r²SCAN+rVV10", "starting_structure": "a calculated one from the Alexandria database"}, "ground_state": {"method": "r²SCAN+rVV10", "program": "dft", "energy_above_hull_meV_per_atom": 40, "magnetic_order": "none"}, "notes_on_the_results": {"notes": ["In this method it is a semimetal, whose few free carriers depend on how the Fermi level is smeared. Their plasma energy comes out about 0.4 eV, which is too rough to count as a value, and the plasmon gets none either.", "Up to 8 eV, the mean ε₂ of the transitions between bands has a local peak of 47 at 1.9 eV. It is already over 1 at 0.3 eV, the lowest energy that is looked at, so no onset is given.", "The absorption of a small sphere of it in water has no strong, clear peak between 0.5 and 5 eV, but rises to 136 μm² per μm³ by 5 eV. The sphere's plasmon needs ε₁ near −3.5 and a small ε₂.", "The remaining notes are on the crystal's structure and ground state.", "The ground state's bands, in r²SCAN+rVV10, touch or overlap only slightly, and that functional can close a real gap."]}, "run_times": {"this_property": ["r²SCAN+rVV10 single point with independent-particle optics (10 atoms, 120 k-points, 76 empty bands): 63 min on 4 vCPUs (AMD EPYC)."]}}